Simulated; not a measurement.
{"formula": "Ta3IrN", "space_group": "Cmcm", "property": "optical response and colour of a metal", "method": {"name": "r²SCAN", "program": "dft", "known_error": "In our tests on 21 metals, its reflectance near 633 nm missed the measured one by 4 percentage points in the median, but by 19 to 28 in copper, TiN and AuAl₂, and in an earlier test by 38 in VN."}, "notes": ["The spectrum is that of independent particles, without local fields or spin–orbit coupling. The free electrons' damping isn't calculated, but taken as 0.1 eV. The transitions between bands are smeared by 0.1 eV, and their lifetimes, which would smooth peaks and dips, are left out.", "A reflectance is a flat surface's at normal incidence, and the colour is that of its mirror reflection in daylight. They and ε are means over polarisations. The film is free-standing and has that mean ε, and the sunlight is AM1.5G. The sphere is far smaller than the wavelength, and a value for a range is a mean over photon energy.", "The lowest plasmon is taken as the first energy at which ε₁ rises through zero with an ε₂ under 2, or under 5 if that zero is sharp. The strongest peak of energy loss can lie far higher. Over 8 eV ε₁ often grazes zero, so the plasmon can be many eV wide, and another zero could have counted. Its energy hasn't been tested against measurement."], "structure": {"cell": {"a": 3.048, "b": 11.062, "c": 8.622}, "sites": [["Ta", "4c", 0, 0.0359, 0.25], ["Ta", "8f", 0, 0.3691, 0.0448], ["Ir", "4c", 0, 0.7461, 0.25], ["N", "4a", 0, 0, 0]], "relaxed_in": "r²SCAN", "starting_structure": "a calculated one from the Alexandria database"}, "values": {"unscreened_plasma_energy_of_free_electrons_eV": 3.76, "least_unscreened_plasma_energy_over_polarisations_eV": 3.31, "polarisation_of_plasmon_and_onset": "along a", "lowest_plasmon_eV": 22.4, "interband_onset_eV": null, "reflectance_percent": {"450 nm": 51, "550 nm": 54, "633 nm": 56, "650 nm": 57}, "permittivity_at_633_nm": {"ε1": 0.96, "ε2": 24}, "interband_ε2": {"0.5 eV": 72, "0.75 eV": 57, "1 eV": 40, "1.25 eV": 30, "1.5 eV": 32, "2 eV": 24, "3 eV": 19, "5 eV": 12}, "colour_CIELAB": {"L*": 78, "a*": 1, "b*": 3, "C*": 3}, "sunlight_absorbed_by_an_opaque_piece_percent": 41, "daylight_through_a_10_nm_film_percent": 20, "width_of_hyperbolic_range_eV": 0.0, "absorption_of_a_small_sphere_in_water_um2_per_um3": {"400 to 700 nm": 12, "700 to 1350 nm": 4.3}, "mean_interband_ε2_from_800_to_2500_nm": 45}, "ground_state": {"method": "r²SCAN", "program": "dft", "energy_above_hull_meV_per_atom": 57, "magnetic_order": "none"}, "notes_on_the_results": {"notes": ["The free electrons' plasma energy is 3.76 eV (4.1 along a, 3.3 along b and 3.9 along c). The plasmon is given for light polarised along a, where the crystal conducts best. That polarisation's ε₁ first rises through zero at 1.69 eV, but with an ε₂ of 26 that is too damped to count as a plasmon. The lowest zero that is sharp, or has little loss, is the plasmon at 22.40 eV.", "For light polarised along a, the ε₂ of the transitions between bands is already over 1 at 0.3 eV, the lowest energy that is looked at, so no onset is given. A clear window, in which it stays under 1 just above the plasmon, is looked for only where the plasmon lies under 5 eV.", "At 633 nm, by axis, ε is 1.8 + 27i along a, 2.1 + 25i along b and −1.0 + 21i along c. Depending on the polarisation, it reflects 57% along a, 56% along b and 55% along c, a contrast of 2 points.", "The absorption of a small sphere of it in water has no strong, clear peak between 0.5 and 5 eV, but rises to 39 μm² per μm³ by 5 eV. The sphere's plasmon needs ε₁ near −3.5 and a small ε₂.", "From 2.92 eV to 5.90 eV, ε₁ is negative for one polarisation and positive for another, and that is the widest of several such stretches. But to count as hyperbolic it has to be larger in size than ε₂ in both, and no such range is 0.05 eV wide. Within that stretch it comes nearest at 4.20 eV, where ε is −3.5 + 11i along a, −0.36 + 14i along b and 3.6 + 12i along c."]}, "run_times": {"this_property": ["r²SCAN single point with independent-particle optics (10 atoms, 432 k-points, 216-point k-mesh for the optics, 147 bands, k·p interpolation between the k-points): 83 s on 4 vCPUs (AMD EPYC)."]}}